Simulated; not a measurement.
{"formula": "CaMgPtSn", "space_group": "Amm2", "property": "optical response and colour of a metal", "method": {"name": "r²SCAN", "program": "dft", "known_error": "In our tests on 21 metals, its reflectance near 633 nm missed the measured one by 4 percentage points in the median, but by 19 to 28 in copper, TiN and AuAl₂, and in an earlier test by 38 in VN."}, "notes": ["The spectrum is that of independent particles, without local fields or spin–orbit coupling. The free electrons' damping isn't calculated, but taken as 0.1 eV. The transitions between bands are smeared by 0.1 eV, and their lifetimes, which would smooth peaks and dips, are left out.", "A reflectance is a flat surface's at normal incidence, and the colour is that of its mirror reflection in daylight. They and ε are means over polarisations. The film is free-standing and has that mean ε, and the sunlight is AM1.5G. The sphere is far smaller than the wavelength, and a value for a range is a mean over photon energy. The dip is the lowest clear local minimum from 390 to 750 nm, and its place is only rough.", "The lowest plasmon is taken as the first energy at which ε₁ rises through zero with an ε₂ under 2, or under 5 if that zero is sharp. The strongest peak of energy loss can lie far higher. Over 8 eV ε₁ often grazes zero, so the plasmon can be many eV wide, and another zero could have counted. Its energy hasn't been tested against measurement."], "structure": {"cell": {"a": 7.894, "b": 4.355, "c": 10.407}, "sites": [["Ca", "2a", 0, 0, 0], ["Ca", "2b", 0.5, 0, 0.1296], ["Mg", "4c", 0.1956, 0, 0.7183], ["Pt", "2a", 0, 0, 0.2805], ["Pt", "2b", 0.5, 0, 0.8466], ["Sn", "4c", 0.2998, 0, 0.4153]], "relaxed_in": "r²SCAN", "starting_structure": "a calculated one from the Open Quantum Materials Database"}, "values": {"unscreened_plasma_energy_of_free_electrons_eV": 3.78, "least_unscreened_plasma_energy_over_polarisations_eV": 2.9, "polarisation_of_plasmon_and_onset": "along a", "lowest_plasmon_eV": 12.51, "interband_onset_eV": null, "reflectance_percent": {"450 nm": 47, "550 nm": 48, "633 nm": 51, "650 nm": 51}, "permittivity_at_633_nm": {"ε1": -1.1, "ε2": 16}, "dip_in_reflectance": {"wavelength_nm": 480, "reflectance_percent": 47}, "interband_ε2": {"0.5 eV": 69, "0.75 eV": 38, "1 eV": 25, "1.25 eV": 22, "1.5 eV": 17, "2 eV": 15, "3 eV": 15, "5 eV": 5.1}, "plasmonic_quality_−ε1/ε2_at_633_nm": 0.07, "colour_CIELAB": {"L*": 75, "a*": 2, "b*": 1, "C*": 3}, "sunlight_absorbed_by_an_opaque_piece_percent": 44, "daylight_through_a_10_nm_film_percent": 32, "width_of_hyperbolic_range_eV": 0.0, "absorption_of_a_small_sphere_in_water_um2_per_um3": {"400 to 700 nm": 17, "700 to 1350 nm": 7.2}, "mean_interband_ε2_from_800_to_2500_nm": 31}, "ground_state": {"method": "r²SCAN", "program": "dft", "energy_above_hull_meV_per_atom": 31, "magnetic_order": "none"}, "notes_on_the_results": {"notes": ["The free electrons' plasma energy is 3.78 eV (4.2 along a, 4.1 along b and 2.9 along c). The plasmon is given for light polarised along a, where the crystal conducts best. That polarisation's ε₁ first rises through zero at 2.65 eV, but with an ε₂ of 12 that is too damped to count as a plasmon. The lowest zero that is sharp, or has little loss, is the plasmon at 12.51 eV.", "For light polarised along a, the ε₂ of the transitions between bands is already over 1 at 0.3 eV, the lowest energy that is looked at, so no onset is given. A clear window, in which it stays under 1 just above the plasmon, is looked for only where the plasmon lies under 5 eV.", "At 633 nm, by axis, ε is −4.8 + 16i along a, −2.0 + 19i along b and 3.4 + 12i along c. Depending on the polarisation, it reflects 57% along a, 55% along b and 41% along c, a contrast of 16 points.", "The absorption of a small sphere of it in water has no strong, clear peak between 0.5 and 5 eV, but rises to 85 μm² per μm³ by 5 eV. The sphere's plasmon needs ε₁ near −3.5 and a small ε₂.", "From 1.50 eV to 3.04 eV, ε₁ is negative for one polarisation and positive for another, and that is the widest of several such stretches. But to count as hyperbolic it has to be larger in size than ε₂ in both, and no such range is 0.05 eV wide. Within that stretch it comes nearest at 1.64 eV, where ε is −11 + 18i along a, 1.2 + 17i along b and 3.9 + 11i along c.", "The remaining notes are on the crystal's structure and ground state.", "The crystal lies 31 meV per atom above another structure of this formula, one from OQMD in space group Cmc2_1."]}, "run_times": {"this_property": ["r²SCAN single point with independent-particle optics (8 atoms, 400 k-points, 200-point k-mesh for the optics, 124 bands, k·p interpolation between the k-points): 1.9 min on 4 vCPUs (AMD EPYC)."]}}